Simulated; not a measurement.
{"formula": "Ti6WFe5", "space_group": "Immm", "property": "orbital make-up of the electronic states", "method": {"name": "r²SCAN, with Löwdin's projections of the states", "program": "our DFT code", "known_error": "In our tests on 61 crystals, our DFT code and VASP agreed within 0.05 eV on a centre and 1 point on a share nine times in ten, but another choice of orbitals often changes a share by 10 to 60% of itself, and typically moves a centre by 0.1 eV, or by 0.3 for an early metal's d and 0.7 for a metal's p."}, "notes": ["Our DFT code projects the states on free atoms' orbitals, made orthogonal by Löwdin's method, and our own script averages over energy, so counts and shares are approximate.", "A shell's centre is the mean energy of the middle 80% of its filled states, over all its element's atoms, and its marks are the means around their 10% and 90% points. Its count includes its share of the bonds, so a formally empty shell has one too.", "Energies are from the Fermi level, and states are counted down to −12 eV, or −17 for Ti 3d and W 5d. A shell may have gaps between its marks, so its centre is a mean and needn't be a level. Weight in a distant band can pull a mark far out, and the centre too.", "Densities of states are of both spins, and are converged to about 5%, except beside narrow peaks and in dips. Those at the Fermi level are averaged over about 0.1 eV, so beside a steep edge they take in its tail.", "The rest of the states lies in shells that aren't named, such as most elements' outer s, or in no orbital, as between the atoms. Most metals' empty p shells aren't projected on, so their neighbours' counts and shares take in part of that weight.", "These states are calculated without spin–orbit coupling, which would split W 5d.", "The remaining notes are on the crystal's structure and ground state.", "r²SCAN puts the magnetic metals Cr, Fe and Co too low in energy beside many of their compounds, so one that has been made can seem unstable, most of all where that element is among its competing phases.", "r²SCAN can give a metal moments that are too large, or that the real one lacks, and can choose the wrong order."], "structure": {"cell": {"a": 4.303, "b": 6.088, "c": 12.752}, "sites": [["Ti", "4g", 0, 0.2573, 0], ["Ti", "8l", 0, 0.2458, 0.3306], ["W", "2b", 0, 0.5, 0.5], ["Fe", "2c", 0.5, 0.5, 0], ["Fe", "4i", 0, 0, 0.1656], ["Fe", "4j", 0.5, 0, 0.3317]], "relaxed_in": "r²SCAN", "starting_structure": "a guess, made by putting other elements into a known structure and scaling its cell"}, "values": {"filled_shells": {"Ti 3d": {"electrons_per_atom": 2.9, "centre_eV": -1.78, "lower_mark_eV": -3.5, "upper_mark_eV": -0.4}, "W 5d": {"electrons_per_atom": 5.3, "centre_eV": -1.78, "lower_mark_eV": -3.6, "upper_mark_eV": -0.5}, "Fe 3d": {"electrons_per_atom": 6.9, "centre_eV": -1.98, "lower_mark_eV": -3.3, "upper_mark_eV": -0.5}}, "states_at_the_fermi_level_per_eV_per_atom": 0.73, "mean_states_per_eV_per_atom_in_ranges_from_the_fermi_level": {"−1.5 to 0 eV": 1.38, "−0.3 to 0 eV": 0.95, "0 to 0.3 eV": 0.6, "0 to 1.5 eV": 0.69}, "shares_at_the_fermi_level_percent": {"Fe 3d": 44, "Ti 3d": 32, "W 5d": 8, "the rest": 16}, "states_at_the_fermi_level_per_eV_per_atom_of_its_element": {"Ti 3d": 0.46, "W 5d": 0.68, "Fe 3d": 0.77}}, "ground_state": {"method": "r²SCAN", "program": "our DFT code", "energy_above_hull_meV_per_atom": 78, "magnetic_order": "ferrimagnetic"}, "notes_on_the_results": {"notes": ["Within 1.5 eV of the Fermi level the density of states, per eV and atom and averaged over about 0.1 eV, is highest (1.59) at −0.90 eV. Within 1.5 eV of the Fermi level it is lowest (0.53) at +0.70 eV."]}, "run_times": {"this_property": ["Our DFT code, r²SCAN single point with density of states (12 atoms, 9×9×9 k-mesh, 16×16×16 k-mesh for the density of states, spin-polarised): 2.2 min on 16 vCPUs (AMD EPYC)."]}}